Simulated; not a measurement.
{"formula": "Fe4Ni5", "space_group": "I4/mmm", "property": "Bader charges", "method": {"name": "r²SCAN, with Bader's analysis of the density", "program": "our DFT code", "known_error": "In our tests on over 100 crystals, our DFT code's and VASP's mean charges of an element differed by 0.01 e in the median, and by about 0.3 e at most, in perchlorates, where our DFT code's match a calculation with all the electrons."}, "notes": ["Sites are numbered by element in the order of the structure's list, and are given only where an element's atoms differ by 0.05 e or more.", "A Bader charge is not an oxidation state: in a salt it's usually smaller, and in an alloy it also counts how the atoms share the space.", "Our own script averages the atoms' charges, and gives any maximum of the density on a bond between two like atoms of a non-metal or metalloid to those atoms.", "Electrons between the atoms, as in an electride, count as an atom's unless the density has a maximum there.", "The remaining notes are on the crystal's structure and ground state.", "r²SCAN puts the magnetic metals Cr, Fe and Co too low in energy beside many of their compounds, so one that has been made can seem unstable, most of all where that element is among its competing phases.", "r²SCAN can give a metal moments that are too large, or that the real one lacks, and can choose the wrong order."], "structure": {"cell": {"a": 7.621, "c": 3.467}, "sites": [["Fe", "8i", 0.3248, 0, 0], ["Ni", "2a", 0, 0, 0], ["Ni", "8h", 0.3353, 0.3353, 0]], "relaxed_in": "r²SCAN", "starting_structure": "a calculated one from the Alexandria database"}, "values": {"mean_charges_e": {"Fe": 0.3, "Ni": -0.24}, "charges_of_unlike_sites_e": {"Ni1": -0.2, "Ni2": -0.25}, "mean_basin_volumes_Å3": {"Fe": 10.9, "Ni": 11.4}}, "ground_state": {"method": "r²SCAN", "program": "our DFT code", "energy_above_hull_meV_per_atom": 30, "magnetic_order": "ferromagnetic"}, "run_times": {"this_property": ["Our DFT code, r²SCAN single point with Bader charges (9 atoms, 1,029 k-points, spin-polarised): 56 s on 4 vCPUs (AMD EPYC)."]}}